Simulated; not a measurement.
{"formula": "SrCr2(P2O7)2", "space_group": "P-1", "property": "infrared spectrum", "method": {"name": "r²SCAN+U (U = 1 eV on Cr), from the harmonic vibrations at Γ and the Born charges, with those charges from Berry phases, and with the electronic permittivity in HSE06", "program": "dft", "known_error": "In our tests of r²SCAN on 200 measured infrared and Raman lines of 41 crystals, half of the frequencies were within 1.6% and nine in ten within 7%, soft ones worst, but no intensity was compared with a measurement; none of those tests was on a magnet."}, "notes": ["In our tests HSE06's electronic permittivity was 5% below the measured one in MnO, and 7 to 25% below PBEsol+U's in four oxides.", "By symmetry, the optical modes are 27Ag, seen in Raman spectra alone; and 33Au, seen in infrared spectra alone.", "Only a few kinds of bond are examined in naming a mode's motion, so it may also stretch others.", "The lines are at their harmonic, transverse frequencies. Stability away from Γ wasn't calculated. Intensities are areas, averaged over directions and for a mole of the formula as it's written. A relative one has the largest as 100, and is null where symmetry forbids the line. Only the main shares of the kinetic energy are given.", "The remaining notes are on the crystal's structure and ground state.", "In our tests on oxides, the gap in r²SCAN with a U missed measured ones by 0.5 eV on average, and was about as often too wide as too narrow.", "r²SCAN+U can choose the wrong magnetic order, or give one to a crystal that really has none."], "caution": "The crystal's structure or ground state is in some doubt; see the notes after the results.", "structure": {"cell": {"a": 4.777, "b": 7.084, "c": 7.736, "alpha": 90.43, "beta": 92.16, "gamma": 106.69}, "sites": [["Sr", "1a", 0, 0, 0], ["Cr", "1b", 0, 0, 0.5], ["Cr", "1e", 0.5, 0.5, 0], ["P", "2i", 0.0378, 0.6229, 0.7557], ["P", "2i", 0.3813, 0.7644, 0.304], ["O", "2i", 0.0967, 0.8152, 0.6619], ["O", "2i", 0.1139, 0.3539, 0.0768], ["O", "2i", 0.1775, 0.8968, 0.2985], ["O", "2i", 0.1887, 0.5477, 0.3549], ["O", "2i", 0.316, 0.5672, 0.7897], ["O", "2i", 0.3795, 0.1856, 0.5587], ["O", "2i", 0.4859, 0.7541, 0.1182]], "relaxed_in": "r²SCAN+U (U = 1 eV on Cr)", "starting_structure": "a guess, made by putting other elements into another crystal's structure, and relaxing or resizing it with learned potentials"}, "values": {"infrared_active_lines": 33, "strongest_line_cm-1": 988, "its_intensity_km_per_mol": 3503, "total_intensity_km_per_mol": 18355, "highest_polar_longitudinal_frequency_cm-1": 1282, "lines": [{"frequency_cm-1": 51, "symmetry": "Au", "relative_intensity": 2, "raman_active": false, "kinetic_energy": "Sr 83%"}, {"frequency_cm-1": 92, "symmetry": "Au", "relative_intensity": 3, "raman_active": false, "kinetic_energy": "Sr 70%, O 19%"}, {"frequency_cm-1": 104, "symmetry": "Ag", "relative_intensity": null, "raman_active": true, "kinetic_energy": "O 75%, P 25%"}, {"frequency_cm-1": 131, "symmetry": "Au", "relative_intensity": 2, "raman_active": false, "kinetic_energy": "Sr 55%, O 30%"}, {"frequency_cm-1": 140, "symmetry": "Ag", "relative_intensity": null, "raman_active": true, "kinetic_energy": "O 90%", "motion": "bends P₂O₇ groups"}, {"frequency_cm-1": 143, "symmetry": "Au", "relative_intensity": 0, "raman_active": false, "kinetic_energy": "O 69%, Cr 17%"}, {"frequency_cm-1": 152, "symmetry": "Ag", "relative_intensity": null, "raman_active": true, "kinetic_energy": "O 86%"}, {"frequency_cm-1": 191, "symmetry": "Ag", "relative_intensity": null, "raman_active": true, "kinetic_energy": "O 80%, P 20%"}, {"frequency_cm-1": 196, "symmetry": "Au", "relative_intensity": 0, "raman_active": false, "kinetic_energy": "O 54%, Cr 18%"}, {"frequency_cm-1": 208, "symmetry": "Au", "relative_intensity": 0, "raman_active": false, "kinetic_energy": "O 80%"}, {"frequency_cm-1": 211, "symmetry": "Ag", "relative_intensity": null, "raman_active": true, "kinetic_energy": "O 75%, P 25%", "motion": "shifts P₂O₇ groups"}, {"frequency_cm-1": 228, "symmetry": "Au", "relative_intensity": 1, "raman_active": false, "kinetic_energy": "O 78%"}, {"frequency_cm-1": 236, "symmetry": "Au", "relative_intensity": 0, "raman_active": false, "kinetic_energy": "O 63%, Cr 29%"}, {"frequency_cm-1": 244, "symmetry": "Ag", "relative_intensity": null, "raman_active": true, "kinetic_energy": "O 80%, P 20%"}, {"frequency_cm-1": 250, "symmetry": "Au", "relative_intensity": 0, "raman_active": false, "kinetic_energy": "O 78%", "motion": "bends P₂O₇ groups"}, {"frequency_cm-1": 268, "symmetry": "Au", "relative_intensity": 2, "raman_active": false, "kinetic_energy": "Cr 48%, O 41%"}, {"frequency_cm-1": 270, "symmetry": "Ag", "relative_intensity": null, "raman_active": true, "kinetic_energy": "O 85%, P 15%", "motion": "bends P₂O₇ groups"}, {"frequency_cm-1": 290, "symmetry": "Au", "relative_intensity": 2, "raman_active": false, "kinetic_energy": "Cr 62%, O 35%"}, {"frequency_cm-1": 292, "symmetry": "Ag", "relative_intensity": null, "raman_active": true, "kinetic_energy": "O 78%, P 22%"}, {"frequency_cm-1": 310, "symmetry": "Au", "relative_intensity": 11, "raman_active": false, "kinetic_energy": "O 53%, Cr 39%"}, {"frequency_cm-1": 332, "symmetry": "Au", "relative_intensity": 3, "raman_active": false, "kinetic_energy": "O 66%, Cr 27%", "motion": "bends P₂O₇ groups"}, {"frequency_cm-1": 335, "symmetry": "Ag", "relative_intensity": null, "raman_active": true, "kinetic_energy": "O 90%", "motion": "bends P₂O₇ groups"}, {"frequency_cm-1": 362, "symmetry": "Au", "relative_intensity": 32, "raman_active": false, "kinetic_energy": "Cr 52%, O 45%", "motion": "stretches Cr–O"}, {"frequency_cm-1": 365, "symmetry": "Ag", "relative_intensity": null, "raman_active": true, "kinetic_energy": "O 84%, P 16%", "motion": "bends P₂O₇ groups"}, {"frequency_cm-1": 373, "symmetry": "Au", "relative_intensity": 9, "raman_active": false, "kinetic_energy": "Cr 54%, O 37%"}, {"frequency_cm-1": 389, "symmetry": "Au", "relative_intensity": 1, "raman_active": false, "kinetic_energy": "O 63%, Cr 19%, P 16%", "motion": "bends P₂O₇ groups"}, {"frequency_cm-1": 398, "symmetry": "Ag", "relative_intensity": null, "raman_active": true, "kinetic_energy": "O 87%", "motion": "bends P₂O₇ groups"}, {"frequency_cm-1": 419, "symmetry": "Au", "relative_intensity": 3, "raman_active": false, "kinetic_energy": "O 81%", "motion": "bends P₂O₇ groups"}, {"frequency_cm-1": 424, "symmetry": "Ag", "relative_intensity": null, "raman_active": true, "kinetic_energy": "O 91%", "motion": "bends P₂O₇ groups"}, {"frequency_cm-1": 452, "symmetry": "Au", "relative_intensity": 11, "raman_active": false, "kinetic_energy": "O 65%, Cr 25%", "motion": "bends P₂O₇ groups"}, {"frequency_cm-1": 463, "symmetry": "Ag", "relative_intensity": null, "raman_active": true, "kinetic_energy": "O 93%", "motion": "bends P₂O₇ groups"}, {"frequency_cm-1": 469, "symmetry": "Au", "relative_intensity": 18, "raman_active": false, "kinetic_energy": "O 77%, Cr 20%", "motion": "bends P₂O₇ groups"}, {"frequency_cm-1": 491, "symmetry": "Ag", "relative_intensity": null, "raman_active": true, "kinetic_energy": "O 71%, P 29%", "motion": "bends P₂O₇ groups"}, {"frequency_cm-1": 496, "symmetry": "Au", "relative_intensity": 0, "raman_active": false, "kinetic_energy": "O 66%, P 23%", "motion": "bends P₂O₇ groups"}, {"frequency_cm-1": 518, "symmetry": "Ag", "relative_intensity": null, "raman_active": true, "kinetic_energy": "O 76%, P 24%", "motion": "bends P₂O₇ groups"}, {"frequency_cm-1": 535, "symmetry": "Ag", "relative_intensity": null, "raman_active": true, "kinetic_energy": "O 73%, P 27%", "motion": "bends P₂O₇ groups"}, {"frequency_cm-1": 538, "symmetry": "Au", "relative_intensity": 5, "raman_active": false, "kinetic_energy": "O 67%, P 24%", "motion": "bends P₂O₇ groups"}, {"frequency_cm-1": 552, "symmetry": "Au", "relative_intensity": 15, "raman_active": false, "kinetic_energy": "O 58%, P 25%, Cr 16%", "motion": "bends P₂O₇ groups"}, {"frequency_cm-1": 576, "symmetry": "Ag", "relative_intensity": null, "raman_active": true, "kinetic_energy": "O 84%, P 16%", "motion": "bends P₂O₇ groups"}, {"frequency_cm-1": 583, "symmetry": "Au", "relative_intensity": 2, "raman_active": false, "kinetic_energy": "O 73%, P 15%", "motion": "bends P₂O₇ groups"}, {"frequency_cm-1": 588, "symmetry": "Ag", "relative_intensity": null, "raman_active": true, "kinetic_energy": "O 74%, P 26%", "motion": "bends P₂O₇ groups"}, {"frequency_cm-1": 611, "symmetry": "Au", "relative_intensity": 7, "raman_active": false, "kinetic_energy": "O 64%, P 24%", "motion": "bends P₂O₇ groups"}, {"frequency_cm-1": 626, "symmetry": "Ag", "relative_intensity": null, "raman_active": true, "kinetic_energy": "O 75%, P 25%", "motion": "bends P₂O₇ groups"}, {"frequency_cm-1": 637, "symmetry": "Au", "relative_intensity": 19, "raman_active": false, "kinetic_energy": "O 67%, P 25%", "motion": "bends P₂O₇ groups"}, {"frequency_cm-1": 750, "symmetry": "Au", "relative_intensity": 8, "raman_active": false, "kinetic_energy": "P 56%, O 42%", "motion": "stretches P–O symmetrically"}, {"frequency_cm-1": 773, "symmetry": "Ag", "relative_intensity": null, "raman_active": true, "kinetic_energy": "O 52%, P 48%", "motion": "stretches P–O symmetrically"}, {"frequency_cm-1": 935, "symmetry": "Au", "relative_intensity": 41, "raman_active": false, "kinetic_energy": "O 80%, P 20%", "motion": "stretches P–O"}, {"frequency_cm-1": 943, "symmetry": "Ag", "relative_intensity": null, "raman_active": true, "kinetic_energy": "O 79%, P 21%", "motion": "stretches P–O"}, {"frequency_cm-1": 988, "symmetry": "Au", "relative_intensity": 100, "raman_active": false, "kinetic_energy": "O 63%, P 36%", "motion": "stretches P–O antisymmetrically"}, {"frequency_cm-1": 1008, "symmetry": "Ag", "relative_intensity": null, "raman_active": true, "kinetic_energy": "O 83%, P 17%", "motion": "stretches P–O antisymmetrically"}, {"frequency_cm-1": 1019, "symmetry": "Au", "relative_intensity": 26, "raman_active": false, "kinetic_energy": "O 67%, P 32%", "motion": "stretches P–O"}, {"frequency_cm-1": 1030, "symmetry": "Au", "relative_intensity": 39, "raman_active": false, "kinetic_energy": "O 84%", "motion": "stretches P–O antisymmetrically"}, {"frequency_cm-1": 1036, "symmetry": "Ag", "relative_intensity": null, "raman_active": true, "kinetic_energy": "O 68%, P 32%", "motion": "stretches P–O antisymmetrically"}, {"frequency_cm-1": 1067, "symmetry": "Ag", "relative_intensity": null, "raman_active": true, "kinetic_energy": "O 67%, P 33%", "motion": "stretches P–O"}, {"frequency_cm-1": 1099, "symmetry": "Au", "relative_intensity": 40, "raman_active": false, "kinetic_energy": "O 74%, P 26%", "motion": "stretches P–O"}, {"frequency_cm-1": 1120, "symmetry": "Ag", "relative_intensity": null, "raman_active": true, "kinetic_energy": "O 77%, P 23%", "motion": "stretches P–O"}, {"frequency_cm-1": 1141, "symmetry": "Au", "relative_intensity": 68, "raman_active": false, "kinetic_energy": "O 61%, P 39%", "motion": "stretches P–O antisymmetrically"}, {"frequency_cm-1": 1167, "symmetry": "Ag", "relative_intensity": null, "raman_active": true, "kinetic_energy": "O 64%, P 36%", "motion": "stretches P–O antisymmetrically"}, {"frequency_cm-1": 1169, "symmetry": "Au", "relative_intensity": 52, "raman_active": false, "kinetic_energy": "O 64%, P 35%", "motion": "stretches P–O antisymmetrically"}, {"frequency_cm-1": 1242, "symmetry": "Ag", "relative_intensity": null, "raman_active": true, "kinetic_energy": "O 63%, P 37%", "motion": "stretches P–O antisymmetrically"}]}, "ground_state": {"method": "r²SCAN+U", "program": "dft", "energy_above_hull_meV_per_atom": 0, "magnetic_order": "ferromagnetic", "kind_of_order_is_decided_in_this_method": false}, "notes_on_the_results": {"notes": ["The Born charges, as means over directions and each element's atoms, are 2.58 for Sr, 3.48 for Cr, 3.95 for P and −1.81 for O. A line's dipole needn't follow from the mean Born charges, since their principal values run from 2.09 to 3.02 for Sr, from 2.70 to 3.87 for Cr, from 3.04 to 4.47 for P and from −3.49 to −0.93 for O.", "The remaining notes are on the crystal's structure and ground state.", "The magnetic order is undecided, since the lowest states are too close to rank with confidence.", "The gap depends on the order: in r²SCAN+U and on the same k-points, another state, with opposed spins and no net moment, has a gap that is 0.24 eV wider."]}, "run_times": {"this_property": ["r²SCAN+U finite-difference Γ-point phonons with their ground state (21 atoms, 48 k-points, spin-polarised): 8.2 min on 16 vCPUs (AMD EPYC).", "r²SCAN+U single point with Berry-phase polarisation, 64 runs (21 atoms, 60 k-points, spin-polarised): 11 to 27 s each on 16 vCPUs (AMD EPYC), summing to 18 min.", "HSE06 single point (21 atoms, 12 k-points, spin-polarised): 21 s on 16 vCPUs (AMD EPYC).", "HSE06 DFPT permittivity and Born charges with their ground state (21 atoms, 12 k-points, further k-points of its own for the field's response, spin-polarised): 6.3 min on 16 vCPUs (AMD EPYC).", "Together these used 8.8 vCPU-hours."]}}